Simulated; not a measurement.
{"formula": "Ba8Pt3Ag", "space_group": "R-3m", "property": "orbital make-up of the electronic states", "method": {"name": "r²SCAN+rVV10, with Löwdin's projections of the states", "program": "our DFT code", "known_error": "In our tests on 61 crystals, our DFT code and VASP agreed within 0.05 eV on a centre and 1 point on a share nine times in ten, but another choice of orbitals often changes a share by 10 to 60% of itself, and typically moves a centre by 0.1 eV, or by 0.3 for an early metal's d and 0.7 for a metal's p."}, "notes": ["Our DFT code projects the states on free atoms' orbitals, made orthogonal by Löwdin's method, and our own script averages over energy, so counts and shares are approximate.", "The values leave out spin–orbit coupling."], "caution": "Some of these results are doubtful; see the notes after them.", "values": {"filled_shells": null, "shares_at_the_fermi_level_percent": null}, "structure": {"cell": {"a": 9.245, "c": 22.005}, "sites": [["Ba", "6c", 0, 0, 0.2434], ["Ba", "18h", 0.1582, 0.8418, 0.0894], ["Pt", "9d", 0.5, 0, 0.5], ["Ag", "3b", 0, 0, 0.5]], "relaxed_in": "r²SCAN+rVV10", "starting_structure": "a calculated one from the Alexandria database"}, "ground_state": {"method": "r²SCAN+rVV10", "program": "our DFT code", "energy_above_hull_meV_per_atom": 25, "magnetic_order": "ferromagnetic", "kind_of_order_is_decided_in_this_method": false}, "notes_on_the_results": {"notes": ["A run for this analysis departs from the ground state's: a moment differs by 0.52 μB. So one of the two isn't converged, or they are in different states. For that reason its figures, which follow, don't count as the crystal's values. Filled states per atom, of the shells that this analysis covers, with their centre, and in brackets their mean energies around the 10% and the 90% mark: Ba 5p, 6.0 electrons at −14.30 eV (−14.54 to −14.13); Pt 5d, 9.5 electrons at −3.07 eV (−3.32 to −2.86); Ag 4d, 9.9 electrons at −5.34 eV (−5.39 to −5.29). Energies are from the Fermi level, and states are counted down to −12 eV, or −17 for Ba 5p. A shell may have gaps between its marks, and a little weight in a distant band can pull either one far out.", "A run for this analysis departs from the ground state's: a moment differs by 0.52 μB. So one of the two isn't converged, or they are in different states. For that reason its figures, which follow, don't count as the crystal's values. States at the Fermi level, per eV and per atom of each element: Ba 5d 0.736, Pt 5d 0.042 and Ag 4d 0.014. So the states there are 68% Ba 5d, 1% Pt 5d and 31% in other orbitals. The d shell of Ba is wide enough to take in part of its neighbours' states, so its share can be too high. All the states, of both spins, per eV and atom: 0.726 at the Fermi level. Below it they average 0.498 over 0.3 eV and 0.487 over 1.5 eV, and above it 0.965 and 1.379. Within 1.5 eV of the Fermi level, and averaged over about 0.1 eV, that density is highest (2.58) at +1.45 eV. It is lowest (0.094) at the lower end of that range.", "The remaining notes are on the crystal's structure and ground state.", "The magnetic order is undecided, since no order with opposed spins was tried. DFT often gives a metal weak moments that the real one lacks, so this one's may not be real."]}, "run_times": {"this_property": ["Our DFT code, r²SCAN+rVV10 single point with density of states, 4 runs (12 atoms, 9×9×9 k-mesh for the density of states, spin-polarised): from 2.5 min (7×7×7 k-mesh) to 3.4 min (5×5×5 k-mesh) on 16 vCPUs, summing to 12 min.", "Of these, the runs added for the analysis of the shells (methods run: r²SCAN+rVV10) used 84 vCPU-minutes.", "Of these, the runs added for the analysis of the Fermi level (methods run: r²SCAN+rVV10) used 1.8 vCPU-hours.", "A calculation may also rest on runs that weren't added for it."]}}